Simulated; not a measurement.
{"formula": "Na8Sb2S", "space_group": "C2/m", "property": "effective masses", "method": {"name": "r²SCAN+rVV10 without spin–orbit coupling or phonons, as the bare bands' conductivity masses, averaged over each edge's carriers at 300 K", "program": "The DFT code and BoltzTraP2 26.3.1", "known_error": "In our tests against HSE06 with spin–orbit coupling, r²SCAN's mean masses were 8% off for the electrons of 12 semiconductors and 13% off for the holes of nine, which were mostly too light."}, "notes": ["A carrier's mass is the harmonic mean over directions.", "The distance to the next band is the least at one k-point, among the states within 0.1 eV of the edge.", "Spin–orbit coupling on its heavy atoms can change the masses markedly.", "Coordinates of k are in the reciprocal axes of the conventional cell.", "The remaining notes are on the crystal's structure and ground state.", "Without spin–orbit coupling, a narrow gap in r²SCAN+rVV10 of a compound of Sb, Te, Hg or Tl can be too wide as well as too narrow."], "structure": {"cell": {"a": 17.737, "b": 5.19, "c": 6.743, "beta": 112.06}, "sites": [["Na", "4i", 0.1058, 0, 0.4105], ["Na", "4i", 0.1489, 0, 0.9365], ["Na", "4i", 0.2842, 0, 0.7306], ["Na", "4i", 0.4933, 0, 0.2333], ["Sb", "4i", 0.3331, 0, 0.3228], ["S", "2a", 0, 0, 0]], "relaxed_in": "r²SCAN+rVV10", "starting_structure": "a calculated one from the Alexandria database"}, "values": {"electron_mass_mₑ": 0.16, "electron_masses_by_direction_mₑ": {"at 5° from c": 0.14, "at 5° from the normal to the bc plane": 0.17, "along b": 0.18}, "electron_density_of_states_mass_mₑ": 0.15, "effective_density_of_conduction_states_at_300_K_per_cm3": 1.5e+18, "conduction_bottom_at": "Γ", "distance_to_the_next_conduction_band_eV": 1.31, "hole_mass_mₑ": 0.75, "hole_masses_by_direction_mₑ": {"along b": 0.29, "at 2° from c": 2.3, "at 2° from the normal to the bc plane": 6.1}, "hole_density_of_states_mass_mₑ": 1.5, "effective_density_of_valence_states_at_300_K_per_cm3": 4.7e+19, "valence_top_at": "zone-boundary point k = (1, 0, 0)", "distance_to_the_next_valence_band_eV": 0.15}, "ground_state": {"method": "r²SCAN+rVV10", "program": "dft", "energy_above_hull_meV_per_atom": 40, "magnetic_order": "none"}, "run_times": {"this_property": ["r²SCAN+rVV10 single point with band energies, 6 runs (11 atoms, 72 k-points): from 9 s (bands at 58 k-points) to 24 s (bands at 320 k-points) on 16 vCPUs (Intel Xeon), summing to 90 s.", "BoltzTraP2, band interpolation and Boltzmann transport (11 atoms, 5 bands, 761 irreducible k-points): 23 s on 4 vCPUs (AMD EPYC).", "Together these used 26 vCPU-minutes."]}}